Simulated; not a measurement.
{"formula": "CuGePS", "space_group": "R3m", "property": "point defect", "of": {"defect": "S on P's site"}, "method": {"name": "HSE06 supercell at one k-point, with the atoms held where r²SCAN left them after a search in PBEsol, and corrected for its size", "program": "VASP 6.6.1, with our DFT code for the band gap and the permittivities, our DFT code for the step to the valence-band top, and pydefect 0.10.1 for the correction", "known_error": "This sort of defect wasn't checked systematically, but donors' levels deeper than 0.1 eV were 0.3 eV from measured ones on average, and anion vacancies' 0.5 eV; those tests had no host whose gap r²SCAN closes. Any check of this hybrid's levels against measurement, here or in the notes, used r²SCAN's step from the supercell's highest filled level to the valence-band top. None was repeated with the hybrid's own step, which is used here. That step is calculated in our DFT code, and is taken to be the same in VASP."}, "notes": ["Only the nearest neighbours are listed, so longer bonds may be left out.", "The remaining notes are on the crystal's structure and ground state.", "r²SCAN puts Cu's and Ag's filled d levels too high, so such a compound's gap is typically 0.6 to 1.1 eV too narrow, and can close."], "caution": "Some of these results are doubtful; see the notes after them.", "structure": {"cell": {"a": 3.747, "c": 18.463}, "sites": [["Cu", "3a", 0, 0, 0], ["Ge", "3a", 0, 0, 0.4928], ["P", "3a", 0, 0, 0.8798], ["S", "3a", 0, 0, 0.3731]], "relaxed_in": "r²SCAN", "starting_structure": "a calculated one, made by putting other elements into a structure from the Materials Project or the Crystallography Open Database and relaxing it with the learned potential PET-OMat"}, "values": {"host_band_gap_eV": 0.64, "stable_charges": [1, 0, -1], "transition_levels": [{"charges": "+1/0", "above_valence_band_eV": 0.44, "below_conduction_band_eV": 0.2}, {"charges": "0/-1", "above_valence_band_eV": 0.62, "below_conduction_band_eV": 0.02}]}, "ground_state": {"method": "r²SCAN", "program": "our DFT code", "energy_above_hull_meV_per_atom": 0, "magnetic_order": "none"}, "notes_on_the_results": {"notes": ["Charges from +1 to −1 were calculated, in a supercell of 48 atoms whose images lie 9.9 Å apart. There, at one mean-value k-point, away from Γ, VASP relaxed nine defect structures with PBEsol, and then, with r²SCAN, the best at each charge that the defect held. A relaxation stops, often at its first step in the second functional, once it is predicted to gain under 4 meV more in the first or 8 meV in the second, and that gain is counted. One that runs out of steps may have up to 50 meV left. The size correction (after Kumagai and Oba) uses a static permittivity of 11.7 to 13.2 by axis, from our DFT code's perturbation theory with r²SCAN. That functional gives this crystal next to no gap, so the permittivity is a rough one, from a coarse k-mesh that avoids the points of high symmetry.", "VASP then ran HSE06 on three of the defect's structures and on the perfect cell, with the atoms held. Those are the states that were stable in r²SCAN or might become so, and the hybrid hasn't tested any other charge. The valence-band top is the perfect cell's highest level, moved by HSE06's own step from its k-point to the true top, and the gap of 0.6 eV is HSE06's by our DFT code. The step from the perfect cell's highest filled level to the valence-band top is 0.30 eV, by two HSE06 runs in our DFT code on r²SCAN's structures: the perfect supercell at its one k-point, and the crystal's own cell on a k-mesh. Having only one k-point shifts that level, usually downwards through the exact exchange, and counting the step from it cancels that error.", "As the Fermi level rises through the gap, the defect's charge goes from +1 to 0, then −1. (+1/0) lies 0.44 eV above the valence-band top and 0.20 eV below the conduction-band bottom. (0/−1) lies 0.62 eV above the valence-band top and 0.02 eV below the conduction-band bottom.", "Counting from the valence-band top, the study from r²SCAN's energies, in the same gap, has (+1/0) at 0.50 eV.", "At a charge of +1, it has 1 Cu at 2.28 Å and 3 Ge at 2.45 Å, where P had 1 Cu at 2.22 Å and 3 Ge at 2.38 Å. At a charge of 0, with one unpaired electron, it has 1 Cu at 2.29 Å and 3 Ge at 2.40 to 2.56 Å, where P had 1 Cu at 2.22 Å and 3 Ge at 2.38 Å. At a charge of −1, it has 1 Cu at 2.30 Å and 2 Ge at 2.33 Å, where P had 1 Cu at 2.22 Å and 3 Ge at 2.38 Å (of which 1 Ge is now 2.82 Å away), and lies 0.5 Å off the site.", "Not every starting structure settled in the search for a distortion that traps an electron at a charge of +1, so a lower state at a charge of 0 may have been missed.", "The charge 0 is stable by only 0.09 eV, which is within this method's error, so it may not be stable at all. The level (0/−1) lies so near the conduction-band bottom that the charge −1 may not be stable."]}, "run_times": {"this_property": ["Our DFT code, r²SCAN single point, 2 runs (4 atoms): 5 s (108 k-points) and 19 s (2,916 k-points) on 4 vCPUs (AMD EPYC).", "Our DFT code, HSE06 single point with band energies, 2 runs (4 atoms, 196 k-points): 21 s (bands at 1 k-point) and 25 s (bands at 3 k-points) on 16 vCPUs (AMD EPYC).", "Our DFT code, HSE06 single point (4 atoms, 196 k-points): 13 s on 16 vCPUs (AMD EPYC).", "Our DFT code, r²SCAN single point with band energies (4 atoms, 256 k-points, bands at 4 k-points): 6 s on 4 vCPUs (AMD EPYC).", "Our DFT code, r²SCAN DFPT permittivity and Born charges with their ground state (4 atoms, 108 k-points): 81 s on 4 vCPUs (AMD EPYC).", "Our DFT code, r²SCAN DFPT Γ-point phonons with their ground state (4 atoms, 108 k-points): 3.5 min on 4 vCPUs (AMD EPYC).", "pydefect, finite-size charge corrections, 10 runs: 2 to 3 s each on 4 vCPUs, summing to 24 s.", "Our DFT code, HSE06 single point of the perfect supercell for the step to the valence-band top (48 atoms, 1 k-point): 34 s on 16 vCPUs (Intel Xeon).", "Our DFT code, HSE06 single point with band edges for the step to the valence-band top (4 atoms, 256 k-points): 21 s on 16 vCPUs (Intel Xeon).", "Its runs, timed or not, include those on the perfect crystal, and the semilocal search for the defect's structures."]}}